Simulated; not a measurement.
{"formula": "Sc3FeGa3Sn2", "space_group": "P-62m", "property": "magnetic ground state among collinear orders", "method": {"name": "r²SCAN", "program": "dft", "known_error": "On metals of V to Ni other than oxides and halides in our tests, it told rightly whether a magnet has a net moment or is an antiferromagnet in 82 of 96, made strong magnets' net moments 14% too large on average, and gave moments to 13 of 22 that have no magnetic order. Its competing phases and elements may have used any of our builds. Put on one zero, their energies agreed within 0.13 meV per atom in nine of ten, but about one magnetic run in fifty ended in another state."}, "notes": ["The moments are spins alone, and a site's is that within a sphere whose radius is about 0.4 of its atom's shortest bond.", "The values with spin–orbit coupling rest on a further run, with no atom moved and the spins started along c. All the others leave it out.", "r²SCAN puts the magnetic metals Cr, Fe and Co too low in energy beside many of their compounds, so one that has been made can seem unstable, most of all where that element is among its competing phases.", "Plain r²SCAN's moments in the antiferromagnetic metals that we tested were about right where the measured ones are large, but 1 to 2 μB too high where those are about 2 μB or less. Plain r²SCAN also gives moments, small or large, to many metals that have no magnetic order."], "structure": {"cell": {"a": 7.015, "c": 4.066}, "sites": [["Sc", "3f", 0.3706, 0, 0], ["Fe", "1a", 0, 0, 0], ["Ga", "3g", 0.7789, 0, 0.5], ["Sn", "2d", "1/3", "2/3", 0.5]], "relaxed_in": "r²SCAN", "starting_structure": "a calculated one from the Alexandria database"}, "values": {"magnetic_order": "antiferromagnetic", "kind_of_order_is_decided_in_this_method": true, "net_moment_μB_per_formula_unit": 0.0, "site_moments_μB": {"Sc": [0.09, -0.09], "Fe": [1.45, -1.45]}, "with_spin_orbit": {"sizes_of_spin_moments_μB": {"Fe": 1.46}}, "without_it_on_the_same_k_points": {"sizes_of_spin_moments_μB": {"Fe": 1.47}}}, "ground_state": {"method": "r²SCAN", "program": "dft", "energy_above_hull_meV_per_atom": 82}, "notes_on_the_results": {"notes": ["Spins are opposed in all of the Fe–Fe pairs at 4.07 Å. The spins form alternating (001) layers, 4.1 Å apart.", "This is the lowest state found from seven collinear starts. With the two compared states relaxed and with the full k-points, this state lies 38 meV per Fe below the state without moments."]}}